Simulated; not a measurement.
{"formula": "Ag2MnTi2S6", "space_group": "P-31m", "property": "effective masses", "method": {"name": "r²SCAN without spin–orbit coupling or phonons, as the bare bands' conductivity masses, averaged over each edge's carriers at 300 K", "program": "The DFT code and BoltzTraP2 26.3.1", "known_error": "We have no test on magnets, whose masses depend strongly on the functional."}, "notes": ["A carrier's mass is the harmonic mean over directions.", "The distance to the next band is the least at one k-point, among the states within 0.1 eV of the edge.", "The masses are averaged over magnetic domains.", "The moments are held in their order, which a real crystal may have lost at 300 K. Another order, even of nearly the same energy, can halve or double a heavy mass.", "The remaining notes are on the crystal's structure and ground state.", "r²SCAN can choose the wrong magnetic order, or give one to a crystal that really has none."], "caution": "Some of these results are doubtful; see the notes after them.", "values": {"electron_mass_mₑ": 1.3, "electron_masses_by_direction_mₑ": {"in the ab plane": 1.5, "along c": 0.97}, "electron_density_of_states_mass_mₑ": 2.1, "effective_density_of_conduction_states_at_300_K_per_cm3": 7.5e+19, "distance_to_the_next_conduction_band_of_its_spin_eV": 0.0, "hole_mass_mₑ": 1.8, "hole_masses_by_direction_mₑ": {"in the ab plane": 2.0, "along c": 1.4}, "hole_density_of_states_mass_mₑ": 2.7, "effective_density_of_valence_states_at_300_K_per_cm3": 1.1e+20, "distance_to_the_next_valence_band_of_its_spin_eV": 0.03}, "structure": {"cell": {"a": 6.156, "c": 6.41}, "sites": [["Ag", "2c", "1/3", "2/3", 0], ["Mn", "1b", 0, 0, 0.5], ["Ti", "2d", "1/3", "2/3", 0.5], ["S", "6k", 0.3399, 0, 0.2846]], "relaxed_in": "r²SCAN", "starting_structure": "a calculated one from the Alexandria database"}, "ground_state": {"method": "r²SCAN", "program": "dft", "energy_above_hull_meV_per_atom": 30, "magnetic_order": "antiferromagnetic"}, "notes_on_the_results": {"notes": ["The gap of these bands, 0.29 eV, is well under HSE06's, 0.97, but HSE06 can overstate the gaps of such compounds, so either may be the nearer.", "The real crystal may be a metal, without these band edges.", "The magnetic cell is twice as large as the crystal's primitive cell. That folds the bands, so the next band can be the same one, brought from another wavevector.", "The remaining notes are on the crystal's structure and ground state.", "The crystal's relaxation moved far from the starting structure.", "The crystal's relaxation began in space group C2/m with 11 atoms in the primitive cell, and ended within 0.03 Å of the higher symmetry of space group P-31m.", "Calculated moments can open a gap as narrow as this crystal's in one that is really a metal, as r²SCAN's do in TaSe₂, though a real gap may also be wider."]}, "run_times": {"this_property": ["r²SCAN single point with band energies, 7 runs (22 atoms, 96 k-points, spin-polarised): from 22 s (bands at 9 k-points) to 97 s (bands at 320 k-points) on 16 vCPUs (AMD EPYC), summing to 6.8 min.", "BoltzTraP2, band interpolation and Boltzmann transport (22 atoms, 20 bands, 573 irreducible k-points): 41 s on 4 vCPUs (AMD EPYC).", "Together these used 1.9 vCPU-hours."]}}